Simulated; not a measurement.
{"fragment": "Si3H8", "formula": "Si3H8", "covered_by": "Ta*, 27 in the cell, or 17.7 a nm²", "face": "TaSi₂(10-12)", "about": "Part of a network of reactions for the thermal atomic layer deposition of TaSi2 on itself. The slab was cut from the crystal at rev-vdW-DF2's lattice (a = 4.800, c = 6.586 Å), and is 7.6 Å thick, with its lowest 52% of atoms held and Si outermost. In rev-vdW-DF2 it had the lowest surface energy of 24 endings of 6 low-index faces that aren't polar, each in its smallest cell, at chemical potentials midway between those of the film's equilibria with its two neighbouring solids. In rev-vdW-DF2's tests of this slab with Cl, CO and an adatom, a finer k-mesh than the energies' moved an energy of adsorption by up to 0.009 eV (0.6%), a wider cell (where the site was the same) by 0.01 eV (0.7%), and more held layers by 0.06 eV (3.8%), where the percentages are of those energies' mean size.", "method": "Plane-wave PAW DFT in our DFT code. rev-vdW-DF2 made the structures and vibrations, from starts that learned potentials proposed, and r²SCAN+rVV10, optB88-vdW and RPBE are single points on those structures. optB88-vdW is close kin to rev-vdW-DF2, so their agreement shows little. RPBE has no dispersion, so it binds large fragments too weakly, to the slab and to each other. A star marks what is adsorbed. Energies are electronic, with no zero-point energy unless they say so. PET-MAD ran with D3 dispersion. The slab is Ta27Si60, with its lowest 45 atoms held, in a cell of 1.53 nm² by 30 Å, with a dipole correction. Its k-mesh is 2×2 shifted for structures and 3×3 shifted for energies, which are extrapolated from a Gaussian smearing of 0.2 eV. Each energy had a search for lower electronic states. rev-vdW-DF2's also tested for a magnet, and the other methods have spin only where it found one. In a bond or a structure the slab's atoms are marked (s) and the layer's (l), and z is from the slab's highest atom under the layer alone. Atoms count as bonded within 1.22 times the sum of their covalent radii plus 0.1 Å, and hollows of different stacking aren't told apart. The layer serves as the surface. Its atoms stay near their places in the lowest arrangement found in which all touch the slab, and none of the slab's moves by over about 1.8 Å. Each energy is taken against that layer alone. Whatever the equation names is added to the whole layer. Whether such a layer would form, or last at a process's temperature, isn't tested here.", "the_layer_alone_in_rev-vdW-DF2": {"copies_by_their_bonds": {"Ta to 1 Si": 9, "Ta to 3 Si and 1 Ta": 4, "Ta to 3 Si and 2 Ta": 3, "Ta to 2 Si and 1 Ta": 3, "Ta to 4 Si and 3 Ta": 3, "Ta to 5 Si and 2 Ta": 3, "Ta to 2 Si": 2}, "contacts_of_bonding_length_between_copies": {"Ta–Ta": 88}, "it_rebuilds_the_face": "It moves atoms of the slab by up to about 1.7 Å."}, "known_errors": ["Against 9 binding energies of H, O and small molecules on Ru, Rh and Ir, derived from measurements, the mean absolute error was 0.33 eV (29% of the mean size) in rev-vdW-DF2, 0.49 (43%) in r²SCAN+rVV10, 0.33 (29%) in optB88-vdW and 0.29 (25%) in RPBE. In rev-vdW-DF2, all of them were too strong. RPBE's error is mostly that of NH₃ and two alkanes, which it binds too weakly or not at all. In rev-vdW-DF2, 7 differences between them of over 0.2 eV (0.61 on average) were 25% off, and 100% had the right sign. So rev-vdW-DF2 missed our pass mark (0.2 eV and 25%, with differences under 50% off and 85% right in sign). Trends between faces are barely tested. No measured case had a halogen, a precursor or a large ligand, or was on Mo or a compound.", "That check is of clean faces. Among spectators only two values were checked, water's binding among O on Ru and CO's barrier to burning among O on Rh (with 0.44 of a layer, against the measured 0.5), and the mean absolute error was 0.18 eV (20% of the mean size) in rev-vdW-DF2, 0.33 (37%) in r²SCAN+rVV10, 0.18 (21%) in optB88-vdW and 0.27 (30%) in RPBE. These are too few for a pass.", "A lower arrangement may exist. A fragment that is no step's reactant has seldom had such a start.", "Of 161 random states and tops on covered faces, a search twice as long from another seed found one lower by over 0.1 eV for 29 (18%), by 1.12 eV at most, and only a higher one for 25. It found one for 1 of the 2 that had none.", "In 14 random cases with no spin in the narrower cells, VASP's r²SCAN+rVV10 gave the saddles' heights over their two ends within 0.008 eV of this program's on average (1.0% of their mean size), and 0.04 eV at worst."], "search": "The learned potential PET-MAD relaxed 112 starts. The starts brought the free molecule down onto the layer, so a lower form may lie behind a barrier. Another learned potential relaxed the lowest again, with more starts. DFT relaxed 2 of the proposed structures.", "outcome": "No minimum was found in which it and the layer both stay whole. In rev-vdW-DF2 the lowest of the starts that broke gave SiH3Si* + SiH2* + 3 H*.", "run_times": ["a search for a fragment's layers with the learned potential PET-MAD (117 atoms): 2,686 s on 16 vCPUs (AMD EPYC).", "anneals by molecular dynamics, and relaxations with a learned potential, and not DFT (114 atoms): 105 s on one shared H100.", "relaxations with a learned potential, and not DFT, 2 runs (114 to 125 atoms): 2 to 30 s each on one shared H100.", "rev-vdW-DF2 relaxation of a slab in our DFT code, 6 runs (114 to 125 atoms): 230 to 1,646 s each on 16 vCPUs (AMD EPYC, Intel Xeon).", "rev-vdW-DF2 single point on a slab in our DFT code, with a search for lower electronic states, 2 runs (114 atoms): 63 to 702 s each on 16 vCPUs (AMD EPYC).", "a search for a fragment's poses with the learned potential PET-MAD (125 atoms): 1,582 s on 16 vCPUs (Intel Xeon).", "a run of our DFT code that needed more memory (114 atoms): 267 s on 16 vCPUs (Intel Xeon).", "rev-vdW-DF2 single point on a slab in our DFT code, with a search for lower electronic states (114 atoms): 355 s on 32 vCPUs (AMD EPYC).", "r²SCAN+rVV10 single point on a slab in our DFT code, with a search for lower electronic states (114 atoms): 875 s on 16 vCPUs (Intel Xeon).", "optB88-vdW single point on a slab in our DFT code, with a search for lower electronic states (114 atoms): 319 s on 16 vCPUs (Intel Xeon).", "RPBE single point on a slab in our DFT code, with a search for lower electronic states (114 atoms): 110 s on 16 vCPUs (AMD EPYC)."]}